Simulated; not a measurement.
{"formula": "Sc", "space_group": "P6_3/mmc", "property": "sound speeds, the Debye temperature, and rough estimates of the thermal conductivity", "method": {"name": "Christoffel's equation for sound, starting from the crystal as relaxed in AM05", "program": "VASP 6.6.1", "run_in": "AM05", "by_quantity": ["Debye temperature, longitudinal speed of sound, transverse speed of sound: AM05, from the elastic constants"], "in_general": "The elastic constants, from strained cells in the ground state's own method, give the speeds and the Debye temperature. Cahill's model gives the conductivity of a glass, and Slack's formula a rough one for the crystal, with no scattering calculated and the anharmonicity guessed from Poisson's ratio. In our test on 51 measured crystals, with r²SCAN's elastic constants, Slack's was typically off by a factor of 2.6, either way. The ground state's own program gives the stresses. Our own scripts fit the elastic constants to them, and apply the published formulas."}, "values": {"longitudinal_sound_speed_of_a_polycrystal_in_km/s": 5.7, "shear_sound_speed_of_a_polycrystal_in_km/s": 3.3, "Debye_mean_of_the_sound_speeds_in_km/s": 3.66, "highest_sound_speed_in_any_direction_in_km/s": 5.82, "lowest_sound_speed_in_any_direction_in_km/s": 3.18, "acoustic_impedance_of_a_polycrystal_in_MRayl": 17.9, "Debye_temperature_from_the_elastic_constants_in_K": 379, "least_lattice_thermal_conductivity_at_300_K_by_Cahill's_model_in_W/(m_K)": 0.75, "lattice_thermal_conductivity_at_300_K_by_Slack's_formula_in_W/(m_K)": null}, "structure": {"cell": {"a": 3.285, "c": 5.102}, "sites": [["Sc", "2c", "1/3", "2/3", 0.25]], "relaxed_in": "AM05", "starting_structure": "a measured one from the Crystallography Open Database"}, "notes_on_the_results": {"notes": ["Sound, from the elastic constants by VASP's AM05: in a polycrystal 5.70 km/s lengthwise and 3.30 in shear, from a bulk modulus of 56.4 GPa, a shear modulus of 34.1 GPa and a density of 3.13 g/cm³. Its acoustic impedance is 17.9 MRayl.", "The three waves' speeds in km/s are 5.82, 3.28 and 3.18 along a; 5.81, 3.18 and 3.18 along c. Over all directions they range from 3.18 to 5.82.", "Debye temperature: 379 K, from a mean speed of 3.66 km/s, which is over the single crystal's directions and weights the slowest waves most.", "Cahill's model gives 0.75 W/(m K) at 300 K for the conductivity that its lattice would have as a glass, which is roughly the least that it could have.", "In AM05 it is a metal, whose electrons carry and scatter heat, so Slack's estimate is left out."]}, "run_times": {"this_calculation": ["The learned potential PET-OMat, finite-difference Hessian to precondition DFT's relaxation, 4 runs (2 atoms): 1 to 9 s each on 4 vCPUs (AMD EPYC), summing to 20 s.", "VASP, AM05 relaxation in a fixed cell for the elastic constants, 4 runs (2 atoms, 10,000 k-points): from 49 s (1 step) to 11 min (3 steps) on 16 vCPUs, summing to 19 min.", "Together these used 5.0 vCPU-hours."]}}